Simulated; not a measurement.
{"formula": "CdIn2S4", "space_group": "Fd-3m", "property": "the gap, split-off energies, and Rashba and valley splittings of an insulator", "method": {"name": "a study of the band edges with spin–orbit coupling, starting from the crystal as relaxed in r²SCAN", "program": "dft", "settings": {"functional": "r2SCAN"}, "run_in": "r²SCAN with spin–orbit coupling", "as_run": ["The DFT code calculated the crystal again in r²SCAN with spin–orbit coupling, self-consistently and with no atom moved."], "in_general": "The DFT code finds the band edges self-consistently with spin–orbit coupling, on the ground state's structure. A Rashba or other linear coefficient is half the slope at which the spins' branches part, from where time reversal joins them. In r²SCAN, split-off energies lie typically 5% under the measurements in Carrier and Wei (arXiv:cond-mat/0403409). One giant Rashba splitting matches Sakano's photoemission (arXiv:1205.3005). The gaps are too narrow. The DFT code gives the levels and spins. Our own scripts take their differences and slopes, and take the crystal field out of a split-off energy by Hopfield's model.", "caveats": ["It is calculated as a normal spinel, with all the Cd on the tetrahedral sites. Real samples can be partly inverted."]}, "notes": ["The DFT code calculated the crystal again in r²SCAN with spin–orbit coupling, self-consistently and with no atom moved.", "The crystal has an inversion, which with time reversal keeps every level twofold, so no band's spins are split."], "values": {"band_gap_with_spin–orbit_coupling_in_r²SCAN_in_eV": 1.77, "split-off_energy_of_the_valence_edge_in_r²SCAN_in_eV": null, "spin_splitting_at_the_valence_edge_in_r²SCAN_in_meV": 0, "linear_coefficient_of_the_valence_edge's_spin_splitting_in_r²SCAN_in_eV_Å": 0, "share_of_Rashba's_pattern_in_the_valence_edge's_spins_in_r²SCAN_in_%": 0, "share_of_the_valence_edge's_spins_on_one_axis_in_r²SCAN_in_%": null, "overall_share_of_the_valence_edge's_spins_on_one_axis_in_r²SCAN_in_%": null, "split-off_energy_of_the_conduction_edge_in_r²SCAN_in_eV": null, "spin_splitting_at_the_conduction_edge_in_r²SCAN_in_meV": 0, "linear_coefficient_of_the_conduction_edge's_spin_splitting_in_r²SCAN_in_eV_Å": 0, "share_of_Rashba's_pattern_in_the_conduction_edge's_spins_in_r²SCAN_in_%": 0, "share_of_the_conduction_edge's_spins_on_one_axis_in_r²SCAN_in_%": null, "overall_share_of_the_conduction_edge's_spins_on_one_axis_in_r²SCAN_in_%": null, "valley_splitting_of_the_valence_edge_in_r²SCAN_in_meV": 0}, "structure": {"origin_choice": 2, "cell": {"a": 10.918}, "sites": [["Cd", "8a", 0.125, 0.125, 0.125], ["In", "16d", 0.5, 0.5, 0.5], ["S", "32e", 0.2595, 0.2595, 0.2595]], "relaxed_in": "r²SCAN", "starting_structure": "a measured one from the Crystallography Open Database"}, "notes_on_the_results": {"notes": ["Band gap with the coupling: 1.77 eV, indirect, from a point near k = (0.58, 0.58, 0) to Γ, against 1.77 eV without it. Here k is in the reciprocal axes of the conventional cell.", "Without the coupling, neither edge is a threefold level that lies clear of the other bands, so no split-off energy is given."]}, "run_times": {"this_calculation": ["r²SCAN+SOC single point with band energies (14 atoms, 3×3×3 k-mesh, with a search for the band edges over many further k-points): 66 s on 16 vCPUs (AMD EPYC)."]}}